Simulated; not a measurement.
{"formula": "Pt3Ga5Ge", "space_group": "C2/c", "property": "plasma frequency and Fermi velocity", "method": {"name": "r²SCAN", "program": "The DFT code and BoltzTraP2 26.3.1", "known_error": "In our tests on 28 metals, its plasma frequencies missed the measured ones by 13% in the median and were mostly too high, most of all in the magnets Fe and FeSn, at 1.7 and 2.6 times the measured."}, "notes": ["BoltzTraP2 interpolated the bands from 12178 irreducible k-points. The sums over the Fermi surface are at 300 K, without spin–orbit coupling. The plasma frequency is Drude's, unscreened. All electrons are taken to have one mean free path λ, which isn't calculated. Correlations that make electrons heavier are left out."], "values": {"plasma_frequency_eV": 6.2, "rms_fermi_velocity_1e5_m_per_s": 8.07, "resistivity_times_mean_free_path_1e-16_ohm_m2": 11.1, "lowest_plasma_frequency_eV": 5.96, "highest_plasma_frequency_eV": 6.41, "resistivity_times_mean_free_path_along_best_axis_1e-16_ohm_m2": 10.2, "resistivity_times_mean_free_path_along_worst_axis_1e-16_ohm_m2": 12.2}, "structure": {"cell": {"a": 13.308, "b": 5.958, "c": 8.379, "beta": 108.48}, "sites": [["Pt", "4a", 0, 0, 0], ["Pt", "8f", 0.1646, 0.4951, 0.3325], ["Ga", "4e", 0, 0.748, 0.25], ["Ga", "8f", 0.1689, 0.2462, 0.0815], ["Ga", "8f", 0.1679, 0.2497, 0.5871], ["Ge", "4e", 0, 0.2447, 0.25]], "relaxed_in": "r²SCAN", "starting_structure": "a calculated one from the Alexandria database"}, "ground_state": {"method": "r²SCAN", "program": "dft", "energy_above_hull_meV_per_atom": 4, "magnetic_order": "none"}, "notes_on_the_results": {"notes": ["The plasma frequency is 6.41 eV along b, 6.21 at 3° from the normal to the ab plane and 5.96 at 3° from a, with a root mean square of 6.20. On their own k-mesh, these sums have 0.40 states per eV and atom at the Fermi level.", "The resistivity times λ is 10.2 × 10⁻¹⁶ Ω m² along b, 11.2 at 10° from the normal to the ab plane and 12.2 at 10° from a, with a harmonic mean of 11.1."]}, "run_times": {"this_property": ["r²SCAN single point with band energies, 28 runs (18 atoms, 180 k-points): from 19 s (bands at 72 k-points) to 2.5 min (bands at 937 k-points) on 16 vCPUs, summing to 38 min.", "BoltzTraP2, band interpolation and Boltzmann transport, 4 runs (18 atoms): from 6 s (8 bands, 72 irreducible k-points) to 16 s (9 bands, 1,513 irreducible k-points) on 4 vCPUs (AMD EPYC), summing to 38 s.", "BoltzTraP2, band interpolation and Boltzmann transport, 2 runs (18 atoms, 9 bands): 77 s (4,521 irreducible k-points) and 7.8 min (12,178 irreducible k-points) on 32 vCPUs (AMD EPYC).", "Together these used 15 vCPU-hours."]}}